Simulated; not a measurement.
{"film": "Rh", "face": "Rh(111)", "precursor": "RhCl3", "co_reactants": ["HCOOH"], "about": "A calculated cycle of thermal atomic layer deposition (ALD), in growth on one face of the film itself, so it says nothing of nucleation on another material. Its values are calculated, and use a measurement only where they say so. The precursor and the process may never have been tried, and volatility wasn't calculated. * marks an adsorbed species, (g) a gas and (s) a solid. Formulas show which atoms are joined, and no multiple bonds.", "caveat": "In rev-vdW-DF2's tests of this slab with Cl, CO and an adatom, a finer k-mesh than the energies' moved an energy of adsorption by up to 0.01 eV (0.6%), a wider cell (where the site was the same) by 0.04 eV (2.1%), and more held layers by 0.06 eV (3.0%), where the percentages are of those energies' mean size. The clean slab has no moment in rev-vdW-DF2, but r²SCAN+rVV10 has a magnetic state that is 3 meV an atom lower, which isn't used.", "series": ["Thermal ALD on Rh(111) with HCOOH, in which the metal's precursor changes", "Thermal ALD on Rh(111) from RhCl3, in which the co-reactant changes", "Thermal ALD from RhCl3 and HCOOH, in which the film or its face changes"], "conditions": "RhCl3 at 10 Pa for 2 s, then HCOOH at 100 Pa for 10 s, each followed by 5 s in vacuum. Single RhCl3 units are in equilibrium with larger molecules, which are taken to land as such units with no barrier.", "method": {"slab": "The slab was cut from the crystal at rev-vdW-DF2's lattice (a = 3.811 Å), and is 6.6 Å thick, with its lowest 50% of atoms held.", "dft": "Plane-wave PAW DFT in our DFT code. Each adsorbed fragment and each step was calculated alone on a slab about 11 to 14 Å wide. Learned potentials proposed poses and paths, and rev-vdW-DF2 gave the structures and the adsorbates' harmonic vibrations. r²SCAN+rVV10, optB88-vdW and RPBE are single points on those. optB88-vdW is close kin to rev-vdW-DF2, so their agreement shows little. RPBE has no dispersion, and can leave a molecule unbound on those structures, which acts as a false barrier to its landing, so its kinetics means little for bulky precursors.", "network": "The steps were listed by rule: the loss of each ligand, the scissions of small fragments, chosen transfers of H and of ligands, and the ways to volatile products. A step outside that list may be faster. A metal complex or silane that any of our cycles doses is taken only in the pose in which it lands, even where a step makes it on the face. Some have a form that is lower by 0.2 to about 2 eV, so such a step can be far too slow. No step here joins C* to C2*, which can matter. ", "rates": "Harmonic transition-state theory, on the adsorbates' own modes less a saddle's lowest, with those under 50 cm⁻¹ raised to that, and ideal gases with their full entropy. There's no tunnelling, and equivalent paths count once. Diffusion and a molecule's landing in its adsorbed state are assumed to have no barrier. An atom joins or leaves a solid, with no barrier, as a bare adatom. On a flat face a lone one usually lies well above the solid, so the last ligand may leave more easily at a real step or island. A metal atom can also do so with one of the face's O, as at a kink, and in a further run with one halogen. Either can give etching, which may or may not be real. Where DFT's layers of a compound film's own elements, or of Al or Zn, gather into islands, atoms also pass straight between those and the solids, which can speed etching as well as growth, though a step's values are a lone adatom's. Other atoms first have to leave theirs.", "simulation": "Our own mean-field rate equations, with 15 sites a nm² and nothing fitted to measurements, ran from the clean face for up to 100 cycles. Residues can go on building up for thousands, so even a growth that isn't marked as still changing may later fall, or stop. By-products never return, one with a metal, Si or B but no C or H leaves no faster than its vapour pressure in that functional allows (where it isn't also a reactant, and the calculated solids and 100 Pa of O2 can make it up; RPBE's is often many powers of ten above the others', and can give false etching), and the face keeps its structure. In a cycle, residues stay on top and block the face, and a solid that their chemical potentials favour is only noted. The precursor was also run by itself, on the steps that all its cycles on this face share, and once more with its metal's carbides, nitrides, oxides and phosphides free to grow and one atomic layer of the film within reach. Any carbon of its own can also become graphite, with no barrier, in a third such run, and in no other. In those three its own O, and its N except on a nitride, are crowded as its other fragments are. No other solid has a surface of its own, so the model can miss the growth of an oxide that ends a real window. The cycles ended sooner only where they repeated exactly, or were very slow to integrate. Any others are marked as still changing if their deposit varied by over 5% plus 0.005 atoms a nm² in the last 30, unless they swing. A swing's mean can depend on the time steps. Bare foreign adatoms that are under 1e-20 a site name no solid, unless the face also holds islands of them, or bare carbon chains.", "crowding": "A fragment's binding weakens as in DFT's layers of it, or of one with the same two or more atoms other than H, and steeply beyond the densest, which a small cell can make too sharp for a large ligand. Any other, and NH3, is raised by the layer's spreading pressure times its van der Waals footprint, and if it's volatile by at most its binding. Any attraction in DFT's layers is left out, unless single atoms gather into islands. A gas with a calculated vapour pressure counts as volatile above 1e-4 Pa, a sharp switch that can itself start or stop the growth. Only this cycle's own layers lend their curves, so another cycle on this face may crowd the same fragment differently. A molecule that may lie on top of the layer takes almost no room, so one that evaporates slowly can pile up past a layer. A metal complex's saddle is raised as its reactants are, and any other by the mean of its two sides. There are no hydrogen bonds between unlike species, so NH3 and H2O are hindered too much. In 5678 of our rev-vdW-DF2 calculations of a fragment or a saddle in a layer of another, made after this rule was chosen, the mean rise was 0.52 eV, and 0.80 eV by this rule, whose mean error was 0.50 eV (77% of the rises' mean size). 40% of those layers were of O, CO, Cl or F, and 75% on pure metals. A full layer can jam, since a step's products need their whole size in it, which can give a false lack of growth. Growth can be very sensitive to those sizes: making one residue 7% smaller cut one cycle's a hundredfold, and giving fragments that differ only in H their own sizes, in place of one, moved some onsets by over 200 K, in several functionals alike. The model also assumes that H crowds only H, that bare metal atoms crowd only each other, that a co-reactant's own O, N, halogen, Si, B, Al or Zn species crowd only each other (but for O beside a halide or oxide precursor), and that all the rest crowd each other. In DFT's layers those groups do crowd each other. The assumption stands in for a real layer's defects and for reactions on top of it, so the groups' amounts can add up to more than a real face holds. One further run has a single group."}, "checks_against_measurements": ["This model missed our pass mark against published processes (70% of each outcome right, and temperatures within 50 K, better than guessing their median and 75% in order). So did an earlier version, whose cases guided its changes. It ran at its own doses, on flat faces, and is fitted to no case, but wasn't built blind to any. Growth counted, self-limited or not, at any temperature that the paper tried, unless one foreign solid stayed favoured. The figures are rev-vdW-DF2's. Its new cases are too few for a pass. Of 6 processes that grew the metal, it grew it in 3, but all of those are just old cases with one more dose. In 6 that grew an oxide or a nitride, it grew no metal, but nothing else either. For 7 precursors, its temperatures of decomposition were a mean 219 K from the published ones (42% of the absolute temperature; +162 K with its sign), or 120 K (23%; +40 K) if their carbon can become graphite, against 85 K for guessing their median. Many of the published ones are only upper bounds, and one is disputed. On the old cases, which are no test of the changes, it grew the metal in 19 of the 24 that did (RPBE in 4, and rev-vdW-DF2 in 2 if every adsorbate crowds every other), and wrongly in 3 of the 11 that didn't. It was off by 78 K (16%; +58 K) in 18 lowest reported temperatures of growth, against 47 K for guessing, and by 267 K (50%; +255 K) in 8 of decomposition, or 126 K (24%; +37 K) with graphite, against 86 K. Temperatures outside 50 to 650 °C count as those ends, and without graphite 9 of the 15 precursors didn't decompose below 650 °C. Most of the processes that grew the metal burn the ligands of Ru, Rh or Ir, and none confirms the model's growth from a chloride, or of a silicide or an aluminide.", "Against the tabulated enthalpies of 26 whole reactions of 12 precursors (halides, carbonyls and RuO₄), for each molecule of precursor, the mean absolute error was 1.57 eV (47% of the mean size) in rev-vdW-DF2, 1.59 (47%) in r²SCAN+rVV10, 1.94 (57%) in optB88-vdW and 1.76 (52%) in RPBE. Every one was too far uphill in every method, so the methods' spread doesn't show this error. VASP repeated three of them in all but RPBE, and was a further 0.05 to 0.36 eV uphill (2% to 13% of the error). In rev-vdW-DF2, 93 differences between them of over 0.3 eV (5.1 on average) were 15% off, and 95% had the right sign. So rev-vdW-DF2 missed our pass mark (0.5 eV and 15%). For 3 that burn two precursors' ligands, the mean absolute error was 5.53 eV (8.9% of the mean size) in rev-vdW-DF2, 4.46 (7.1%) in r²SCAN+rVV10, 5.67 (9.1%) in optB88-vdW and 4.88 (7.8%) in RPBE. So rev-vdW-DF2 missed our pass mark (the same).", "Against 15 barriers of small molecules on Ru, Rh, Ir and NiAl, derived from measurements (three are those of functionals that match molecular beams, one of them RPBE), the mean absolute error was 0.41 eV (46% of the mean size) in rev-vdW-DF2, 0.50 (55%) in r²SCAN+rVV10, 0.35 (39%) in optB88-vdW and 0.16 (18%) in RPBE. On average rev-vdW-DF2 put the 7 from the gas 0.56 eV (77%) too low, the 5 splittings on the surface 0.29 eV (31%) too low and the 3 recombinations 0.28 eV (22%) too high. In rev-vdW-DF2, 29 differences between them of over 0.2 eV (0.87 on average) were 58% off, and 86% had the right sign. So rev-vdW-DF2 missed our pass mark (0.2 eV and 25%, with differences under 50% off and 85% right in sign). RPBE met it. Trends between faces are barely tested. No measured case had a halogen, a precursor or a large ligand, or was on Mo or a silicide.", "Against 9 binding energies of H, O and small molecules on Ru, Rh and Ir, derived from measurements, the mean absolute error was 0.33 eV (29% of the mean size) in rev-vdW-DF2, 0.49 (43%) in r²SCAN+rVV10, 0.33 (29%) in optB88-vdW and 0.29 (25%) in RPBE. In rev-vdW-DF2, all of them were too strong. RPBE's error is mostly that of NH₃ and two alkanes, which it binds too weakly or not at all. In rev-vdW-DF2, 7 differences between them of over 0.2 eV (0.61 on average) were 25% off, and 100% had the right sign. So rev-vdW-DF2 missed our pass mark (0.2 eV and 25%, with differences under 50% off and 85% right in sign). Trends between faces are barely tested. No measured case had a halogen, a precursor or a large ligand, or was on Mo or a compound."], "this_network": {"fragments": 42, "steps": {"with a saddle": 66, "with no saddle on their lowest proposed path": 2, "with an estimated top": 4, "dropped, since a fragment of theirs falls apart by itself": 1}, "layers": 12}, "how_steps_are_given": "Each functional's list is the reaction energy and the barrier (electronic, in eV), and log10 of the rate constant per second at 200, 300 and 400 °C. All are for the bare face, and count from reactants that lie apart, so crowding changes them. A rate is the constant times each reactant's coverage, and a landing's is for one site at its dose's pressure. The bonds and the prefactor are rev-vdW-DF2's, and the prefactor goes with the electronic barrier at 300 °C. The lists of fastest steps rank only scissions, chosen transfers and desorption, and not additions or most other reverse steps, which may be faster.", "cycle": {"simulation": "rev-vdW-DF2's at 250 °C", "outcome": "self-limited growth", "its last cycle's balance for each Rh atom, to two figures, without traces but with side reactions, which an endless supply of gas can make huge": "0.53 [RhCl3]2(g) + 18000 HCOOH(g) → Rh(s) + 0.066 RhCl3(g) + 18000 CO2(g) + 0.1 Cl2(g) + 51 CO(g) + 18000 H2(g) + 2.8 HCl(g) + 51 H2O(g)", "route": "One closed route along that cycle's net flows, for one unit of Rh. Others run beside it, so its net reaction needn't be the balance.", "net": {"reaction": "1/2 [RhCl3]2(g) + 3/2 HCOOH(g) → Rh(s) + 3/2 CO2(g) + 3 HCl(g)", "electronic energy, and free energy at 200, 300 and 400 °C with each gas at 1 bar, in eV": {"rev-vdW-DF2": [-1.68, -3.36, -3.65, -3.94], "r²SCAN+rVV10": [-1.52, -3.2, -3.49, -3.79], "optB88-vdW": [-1.55, -3.23, -3.52, -3.81], "RPBE": [-1.77, -3.45, -3.74, -4.03]}, "agreement": "The functionals agree on the sign at 300 °C, where they differ by up to 0.25 eV, or 7% of its mean size.", "by_other_methods": {"about": "Enthalpy at 298 K, partly from measurement. The gases and the solid's free atoms are in each method, in Gaussians, with rev-vdW-DF2's vibrations. The atoms condense by their elements' measured enthalpies of sublimation (CRC Handbook, 2000), and a compound forms from its elements in rev-vdW-DF2. It has no spin–orbit coupling, whose lowering of a heavy atom would put deposition further downhill. No rate or simulation uses it. Against the tabulated enthalpies of 12 reductions of gaseous halides and oxides by H₂, the mean absolute error was 0.46 eV (20% of the mean size) in ωB97M-V, 0.55 (23%) in ωB97M(2) and 0.35 (15%) in CCSD(T). So ωB97M-V missed our pass mark (0.5 eV and 15%). On the 26 reactions by which the slabs' methods were checked, the mean absolute error was 0.72 eV (21% of the mean size) in ωB97M-V, 0.85 (25%) in ωB97M(2) and 0.32 (9.4%) in CCSD(T). On the 3 that burn ligands, the mean absolute error was 1.68 eV (2.7% of the mean size) in ωB97M-V, 1.68 (2.7%) in ωB97M(2) and 0.32 (2.1%) in CCSD(T) (on the 1 that gave a value). No scored case had Rh or Ir.", "enthalpy_at_25_°C_eV": {"CCSD(T)": -2.7, "ωB97M-V": -2.71, "ωB97M(2)": -2.5}}}, "doses": [{"dose": "RhCl3", "sum": "1/2 [RhCl3]2(g) → RhCl3*", "steps": [{"step": "[RhCl3]2(g) → 2 RhCl3*", "times": "1/2", "rev-vdW-DF2": [-7.93, 0.0, 3.6, 3.5, 3.3], "r²SCAN+rVV10": [-8.68, 0.0, 3.6, 3.5, 3.4], "optB88-vdW": [-7.87, 0.0, 3.6, 3.5, 3.3], "RPBE": [-4.94, 0.0, 2.7, 0.6, -0.9]}]}, {"dose": "HCOOH", "sum": "RhCl3* + 3/2 HCOOH(g) → Rh(s) + 3/2 CO2(g) + 3 HCl(g)", "steps": [{"step": "RhCl3* → RhCl2* + Cl*, with no saddle by assumption", "note": "Many starts of RhCl3* fell apart as they relaxed on the learned potential PET-MAD, so the simulation lets it split and rejoin with no saddle, beside any path that has one. DFT didn't test that.", "reaction_energy_eV": {"rev-vdW-DF2": -0.32, "r²SCAN+rVV10": -0.42, "optB88-vdW": -0.25, "RPBE": -0.26}}, {"step": "HCOOH(g) → HCOOH*", "times": "3/2", "rev-vdW-DF2": [-0.74, 0.0, 5.1, 5.0, 5.0], "r²SCAN+rVV10": [-0.93, 0.0, 5.1, 5.0, 5.0], "optB88-vdW": [-0.77, 0.0, 5.1, 5.0, 5.0], "RPBE": [-0.09, 0.0, 2.2, 2.2, 2.2]}, {"step": "RhCl2* → RhCl* + Cl*", "rev-vdW-DF2": [0.17, 0.32, 9.2, 9.8, 10.2], "r²SCAN+rVV10": [0.16, 0.32, 9.2, 9.8, 10.2], "optB88-vdW": [0.18, 0.31, 9.3, 9.9, 10.3], "RPBE": [0.17, 0.29, 9.5, 10.1, 10.5], "bonds_at_the_saddle": "Rh–Cl 3.07 Å", "log10_prefactor": 12.6}, {"step": "HCOOH* → HCOO* + H*", "times": "3/2", "rev-vdW-DF2": [-0.62, 0.4, 10.5, 11.0, 11.3], "r²SCAN+rVV10": [-0.79, 0.4, 10.6, 11.0, 11.3], "optB88-vdW": [-0.61, 0.41, 10.4, 10.9, 11.2], "RPBE": [-0.42, 0.46, 9.9, 10.4, 10.9], "bonds_at_the_saddle": "O–H 1.58 Å", "log10_prefactor": 14.5}, {"step": "HCOO* → CO2* + H*", "times": "3/2", "rev-vdW-DF2": [0.16, 0.89, 5.1, 6.5, 7.5], "r²SCAN+rVV10": [0.25, 0.8, 6.0, 7.2, 8.1], "optB88-vdW": [0.2, 1.0, 3.9, 5.5, 6.7], "RPBE": [-0.25, 1.02, 3.7, 5.4, 6.5], "bonds_at_the_saddle": "C–H 1.42 Å", "log10_prefactor": 14.3}, {"step": "CO2* → CO2(g)", "times": "3/2", "rev-vdW-DF2": [0.17, 0.17, 12.3, 12.4, 12.5], "r²SCAN+rVV10": [0.27, 0.27, 11.3, 11.6, 11.8], "optB88-vdW": [0.23, 0.23, 11.7, 11.9, 12.1], "RPBE": [-0.11, 0.0, 13.0, 13.1, 13.1], "log10_prefactor": 14.0}, {"step": "RhCl* → Rh* + Cl*", "rev-vdW-DF2": [-0.02, 0.23, 10.1, 10.5, 10.8], "r²SCAN+rVV10": [-0.03, 0.24, 10.0, 10.4, 10.8], "optB88-vdW": [0.03, 0.26, 9.7, 10.2, 10.6], "RPBE": [0.07, 0.32, 9.2, 9.7, 10.2], "bonds_at_the_saddle": "Rh–Cl 2.86 Å", "log10_prefactor": 12.5}, {"step": "Cl* + H* → HCl*", "times": "3", "note": "Its lowest proposed path had no saddle. Any further barrier is the height of a pose on that path over the lowest one.", "rev-vdW-DF2": [1.52, 1.52, -1.4, 1.6, 3.7], "r²SCAN+rVV10": [1.73, 1.73, -3.7, -0.3, 2.1], "optB88-vdW": [1.43, 1.44, -0.5, 2.4, 4.4], "RPBE": [1.29, 1.29, 1.1, 3.7, 5.5], "log10_prefactor": 15.0}, {"step": "HCl* → HCl(g)", "times": "3", "rev-vdW-DF2": [0.33, 0.33, 10.6, 11.1, 11.4], "r²SCAN+rVV10": [0.44, 0.44, 9.4, 10.0, 10.5], "optB88-vdW": [0.34, 0.34, 10.5, 10.9, 11.3], "RPBE": [-0.16, 0.0, 13.0, 13.1, 13.1], "log10_prefactor": 13.9}, {"step": "Rh* → Rh(s)", "reaction_energy_eV": {"rev-vdW-DF2": -1.55, "r²SCAN+rVV10": -1.62, "optB88-vdW": -1.47, "RPBE": -1.36}}]}]}, "competing_reactions": {"fastest_steps_of_each_reactant_and_ligand": {"RhCl3*": [{"step": "RhCl3* → RhCl2* + Cl*, with no saddle by assumption", "values": "as above"}, {"step": "RhCl3* → RhCl2* + Cl*", "rev-vdW-DF2": [-0.32, 0.36, 7.6, 8.3, 8.8], "r²SCAN+rVV10": [-0.42, 0.28, 8.5, 9.1, 9.4], "optB88-vdW": [-0.25, 0.37, 7.6, 8.2, 8.7], "RPBE": [-0.26, 0.42, 7.0, 7.8, 8.4], "bonds_at_the_saddle": "Rh–Cl 2.40 Å", "log10_prefactor": 11.5}, {"step": "RhCl3* + H* → RhCl2* + HCl*", "note": "Its top isn't a converged saddle, but is held where a learned potential's was.", "rev-vdW-DF2": [1.2, 1.29, -0.1, 2.4, 4.1], "r²SCAN+rVV10": [1.31, 1.43, -1.6, 1.1, 3.1], "optB88-vdW": [1.18, 1.23, 0.6, 2.9, 4.6], "RPBE": [1.02, 1.02, 3.2, 5.1, 6.5], "log10_prefactor": 13.7}, {"step": "RhCl3* → RhCl3(g)", "rev-vdW-DF2": [4.92, 4.92, -34.0, -25.0, -18.8], "r²SCAN+rVV10": [5.32, 5.32, -38.2, -28.5, -21.7], "optB88-vdW": [4.88, 4.88, -33.6, -24.7, -18.5], "RPBE": [3.1, 3.1, -14.5, -9.0, -5.1], "log10_prefactor": 18.2}], "HCOOH*": [{"step": "HCOOH* → HCOO* + H*", "values": "as above"}, {"step": "HCOOH* → HCOOH(g)", "rev-vdW-DF2": [0.74, 0.74, 9.0, 10.2, 11.1], "r²SCAN+rVV10": [0.93, 0.93, 6.9, 8.5, 9.6], "optB88-vdW": [0.77, 0.77, 8.6, 9.9, 10.8], "RPBE": [0.09, 0.09, 13.0, 13.1, 13.1], "log10_prefactor": 16.7}, {"step": "HCOOH* → COOH* + H*", "rev-vdW-DF2": [-0.59, 0.46, 8.2, 9.0, 9.6], "r²SCAN+rVV10": [-0.75, 0.41, 8.8, 9.5, 10.0], "optB88-vdW": [-0.5, 0.49, 7.8, 8.7, 9.3], "RPBE": [-0.41, 0.62, 6.5, 7.6, 8.3], "bonds_at_the_saddle": "C–H 1.15 Å", "log10_prefactor": 13.0}]}, "the_precursor_alone": {"about": "One dose and purge of the precursor on the clean face at 400 °C, in rev-vdW-DF2's simulation.", "gases_given_off_less_taken_up_per_nm2": {"Cl2(g)": 120, "[RhCl3]2(g)": -34, "RhCl3(g)": -18, "Cl(g)": 0.0066}, "left_on_each_nm2": {"Cl*": 7.1}, "doubt": "For its gases to leave at 400 °C, the model's crowding has to weaken their binding: Cl2's by at least 2.1 eV. On a real face they may stay, or react in another way.", "one_of_its_routes": "[RhCl3]2(g) → 2 Rh(s) + 3 Cl2(g)", "steps": [{"step": "[RhCl3]2(g) → 2 RhCl3*", "values": "as above"}, {"step": "RhCl3* → RhCl2* + Cl*, with no saddle by assumption", "times": "2", "values": "as above"}, {"step": "RhCl2* → RhCl* + Cl*", "times": "2", "values": "as above"}, {"step": "RhCl* → Rh* + Cl*", "times": "2", "values": "as above"}, {"step": "2 Cl* → Cl2(g)", "times": "3", "note": "No minimum was found for Cl2*, whose pieces stand for it.", "rev-vdW-DF2": [4.38, 4.38, -30.0, -22.0, -16.4], "r²SCAN+rVV10": [5.01, 5.01, -36.7, -27.6, -21.2], "optB88-vdW": [4.31, 4.31, -29.2, -21.4, -15.9], "RPBE": [3.31, 3.31, -18.7, -12.7, -8.5], "log10_prefactor": 16.4}, {"step": "Rh* → Rh(s)", "times": "2", "values": "as above"}]}, "by_thermodynamics": {"about": "Each reactant's most favourable overall reaction by itself or with the film, whatever its rate, among the calculated solids and this network's gases, by rev-vdW-DF2's free energy at 300 °C.", "RhCl3": "none", "HCOOH": {"reaction": "HCOOH(g) → 3/4 CO2(g) + 1/4 CH4(g) + 1/2 H2O(g)", "electronic energy, and free energy at 200, 300 and 400 °C with each gas at 1 bar, in eV": {"rev-vdW-DF2": [-0.48, -0.78, -0.84, -0.9], "r²SCAN+rVV10": [-0.51, -0.81, -0.87, -0.93], "optB88-vdW": [-0.5, -0.8, -0.86, -0.92], "RPBE": [-0.62, -0.92, -0.98, -1.04]}, "agreement": "The functionals agree on the sign at 300 °C, where they differ by up to 0.14 eV, or 16% of its mean size."}}, "decomposition_in_the_gas": {"method": "Single points in Gaussian bases in our DFT code, on PBE0-D3(BJ) structures, for the single steps that a search with the learned potential OrbMol-v2 found likeliest. Saddles have transition-state theory's rates, and bonds that break without one a ceiling, from rejoining at every collision. The rates are for 10 Pa of the vapour in 100 Pa of N2, and are forward ones alone, so less is lost where the products rejoin. Surfaces, chains and routes of several steps aren't counted, and can be far faster. Against 5 measured rates of silanes' and aluminium alkyls' eliminations at high pressure, the rates were off by a mean factor of 18.1 in ωB97M-V, 19.8 in PBE0-D3(BJ) and 86.0 in r²SCAN-D4. As free-energy barriers, in ωB97M-V, 8 differences between them of over 0.2 eV (0.68 on average) were 29% off, and 100% had the right sign. So ωB97M-V missed our pass mark (tenfold, with differences under 50% off and 85% right in sign). No transition metal's rate was checked, nor the slowing at low pressure. These rates aren't in the simulation.", "RhCl3": {"fastest_at_400_°C": "RhCl3 → RhCl2 + Cl", "doubts": ["These are the rates of the route through single RhCl3 alone, and neither the vapour's rate nor a ceiling on it: at 300 °C it's mostly oligomers, which may decompose far faster by themselves.", "Some of these results are doubtful; see the notes after them."], "log10 of the calculated channels' forward rate per second at 200, 300 and 400 °C": {"ωB97M-V": [-12.2, -7.0, -3.5], "PBE0-D3(BJ)": [-12.3, -7.2, -3.6], "r²SCAN-D4": [-15.4, -9.7, -5.8], "ωB97M(2)": [-15.4, -9.7, -5.7], "CCSD(T)": [-13.5, -8.1, -4.4]}, "notes_on_the_results": {"doubts": ["The splitting of Rh2Cl6 isn't counted as decomposition. In ωB97M-V, under 0.1% of the formula units in 10 Pa are single RhCl3 at 100 °C, and 17.1% at 400 °C. The total lacks their reactions with each other, and the oligomers' own channels.", "The fastest channel, RhCl3 → RhCl2 + Cl, needs a change of spin, so its real rate may be lower by many powers of ten."]}}, "HCOOH": {"fastest_at_400_°C": "HCOOH → H2O + CO", "log10 of the calculated channels' forward rate per second at 200, 300 and 400 °C": {"ωB97M-V": [-18.4, -13.1, -9.4], "PBE0-D3(BJ)": [-18.0, -12.8, -9.1], "r²SCAN-D4": [-16.7, -11.7, -8.2], "ωB97M(2)": [-18.3, -13.0, -9.3], "CCSD(T)": [-18.4, -13.1, -9.3]}}}}, "simulated_growth": {"about": "Simulated every 25 °C. Growth is the metal's atoms a nm² in the last cycle, and counts from 0.15. It's unlimited, as in chemical vapour deposition, if it's over 30 or if a dose of the precursor by itself still deposits over a quarter as much after 200 to 1,900 s of it, on the shared steps, which lack any traps or routes that this cycle's add. That deposit may then still be changing, by tenfold or more. What one reactant deposits otherwise is named at about that share, and etching is a net loss of the metal. Such rates assume an endless supply of gas. Self-limited growth needn't be saturated, since the cycle may clear the residues that stop a reactant by itself. A window is where growth is self-limited, the metal's share of the deposit is within 9 at.% of the film's, the precursor doesn't go on depositing with its residues, and no foreign solid is named. One is named only if it's favoured at the end of every dose (in unlimited growth, of the precursor's), among the elements and the incomplete set of compounds, nearly all binary, that were calculated. The face also has to hold over one atom a nm² of each of its foreign elements, even if only in whole ligands, so a solid may be favoured within a window too. Of several, the one that gains most for each of its atoms is named, though another may be more stable. All four functionals put every checked deposition from a halide, a carbonyl or RuO4 too far uphill, by about half of its enthalpy's mean size, so a lack of growth, or etching, may be false even where they agree.", "doubt": "In rev-vdW-DF2, if it is as volatile as RhI3, RhCl3's dose is over 10,000 times its vapour pressure at 50 to 575 °C, so it would probably just condense there. The model doesn't let it, so any growth there may be false. Whether rev-vdW-DF2 has a window rests on which adsorbates are assumed to crowd each other.", "rev-vdW-DF2": {"outcomes": {"50 to 175 °C": "no growth of Rh", "200 to 275 °C": "self-limited growth", "300 to 650 °C": "unlimited growth"}, "°C": [100, 150, 200, 250, 300, 350, 400], "Rh in a cycle": [0, 0.0051, 0.92, 3.3, 4.6, 13, 85], "Rh from the precursor alone": [0, 0, 0.014, 0.25, 1.9, 11, 83], "at_175_°C_where_the_cycles_give_no_growth": {"left_on_each_nm2": {"RhCl3*": 3.3}, "most_limiting_step": "HCOOH* → HCOO* + H*, in the dose and purge of HCOOH. Its barrier on the bare face is 0.40 eV. Made ten times faster both ways, it raises the growth a few cycles later from 0.037 to 0.1, the most of 12 tried that pile up no residue. Over the last 20 of 200 more cycles the mean growth is 0.1 with that haste, and 0.037 without."}}, "r²SCAN+rVV10": {"outcomes": {"50 to 175 °C": "no growth of Rh", "200 to 325 °C": "self-limited growth", "350 to 650 °C": "unlimited growth"}, "°C": [100, 150, 200, 250, 300, 350, 400], "Rh in a cycle": [0, 0, 1.9, 3.3, 3.4, 4.1, 6.4], "Rh from the precursor alone": [0, 0, 0, 0.013, 0.33, 1.6, 4.5], "at_175_°C_where_the_cycles_give_no_growth": {"left_on_each_nm2": {"RhCl3*": 3.4, "H*": 0.12}, "most_limiting_step": "Cl* + H* → HCl*, in the dose and purge of HCOOH. Its barrier on the bare face is 1.73 eV. Made ten times faster both ways, it raises the growth a few cycles later from 0.0055 to 0.016, the most of 14 tried that pile up no residue. Over the last 20 of 200 more cycles the mean growth is 0.016 with that haste, and 0.0055 without."}}, "optB88-vdW": {"outcomes": {"50 to 175 °C": "no growth of Rh", "200 to 275 °C": "self-limited growth", "300 to 650 °C": "unlimited growth"}, "°C": [100, 150, 200, 250, 300, 350, 400], "Rh in a cycle": [0, 0, 3.2, 3.6, 4.8, 10, 57], "Rh from the precursor alone": [0, 0, 0.0075, 0.18, 1.3, 8.2, 54], "at_175_°C_where_the_cycles_give_no_growth": {"left_on_each_nm2": {"RhCl3*": 3.3}, "most_limiting_step": "Cl* + H* → HCl*, in the dose and purge of HCOOH. Its barrier on the bare face is 1.44 eV. Made ten times faster both ways, it raises the growth a few cycles later from 0.035 to 0.11, the most of 12 tried that pile up no residue. Over the last 20 of 200 more cycles the mean growth is 0.11 with that haste, and 0.035 without."}}, "RPBE": {"outcomes": {"50 to 125 °C": "no growth of Rh", "150 to 650 °C": "unlimited growth"}, "°C": [100, 150, 200, 250, 300, 350, 400], "Rh in a cycle": [0.0098, 0.83, 2.0, 5.4, 40, 230, 840], "Rh from the precursor alone": [0.0055, 0.41, 2.0, 5.4, 40, 230, 960], "at_125_°C_where_the_cycles_give_no_growth": {"left_on_each_nm2": {"Cl*": 2.7, "RhCl3*": 1.8}, "most_limiting_step": "2 Cl* → Cl2(g), in the dose and purge of RhCl3. Its barrier on the bare face is 3.31 eV. Made ten times faster both ways, it raises the growth a few cycles later from 0.14 to 0.34, the most of 4 tried that pile up no residue. Over the last 20 of 200 more cycles the mean growth is 0.34 with that haste, and 0.14 without."}}, "rev-vdW-DF2, if every adsorbate crowds every other": {"50 to 200 °C": "no growth of Rh", "225 to 650 °C": "unlimited growth"}, "rev-vdW-DF2, if a metal atom can join or leave the film with one halogen, as at a kink": {"50 to 175 °C": "no growth of Rh", "200 to 250 °C": "self-limited growth", "275 to 650 °C": "unlimited growth"}}, "one_simulated_cycle": {"about": "Cycle 3 of rev-vdW-DF2's simulation at 250 °C, on each nm². Only the largest amounts are given.", "doses": [{"dose": "RhCl3", "gases_given_off_less_taken_up": {"CO(g)": 7.3, "[RhCl3]2(g)": -1.8, "Cl2(g)": 0.35, "RhCl3(g)": 0.22}, "left_after_its_purge": {"RhCl3*": 2.9, "Cl*": 0.72}}, {"dose": "HCOOH", "gases_given_off_less_taken_up": {"HCOOH(g)": -59000, "CO2(g)": 58000, "H2(g)": 58000, "H2O(g)": 170, "CO(g)": 160, "HCl(g)": 9.3}, "left_after_its_purge": {"CO*": 7.3}}]}, "simulated_window_up_to_400_°C": {"rev-vdW-DF2": "200 to 275 °C", "r²SCAN+rVV10": "200 to 325 °C", "optB88-vdW": "200 to 275 °C", "RPBE": "none", "agreement": "The functionals disagree on whether there is one.", "rev-vdW-DF2, if every adsorbate crowds every other": "none", "rev-vdW-DF2, if a metal atom can join or leave the film with one halogen, as at a kink": "200 to 250 °C"}}